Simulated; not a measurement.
{"formula": "AgScS2", "space_group": "R3m", "property": "band gap", "method": {"name": "HSE06, without phonons or spin–orbit coupling, but for the values that name the coupling", "program": "dft", "known_error": "In our tests on 80 compounds of Cu or Ag, HSE06 missed the measured gap by 0.35 eV on average, and was usually too narrow."}, "notes": ["Coordinates of k are in the reciprocal axes of the conventional cell."], "structure": {"cell": {"a": 3.743, "c": 20.631}, "sites": [["Ag", "3a", 0, 0, 0], ["Sc", "3a", 0, 0, 0.1506], ["S", "3a", 0, 0, 0.4106], ["S", "3a", 0, 0, 0.8825]], "relaxed_in": "r²SCAN", "starting_structure": "a calculated one from the Materials Project"}, "values": {"band_gap_eV": 2.22, "gap_type": "indirect", "valence_top_at": "Γ", "conduction_bottom_at": "zone-boundary point k = (0, 0.5, 1)", "least_direct_gap_eV": 3.03, "least_direct_gap_at": "Γ", "band_gap_with_spin_orbit_eV": 2.19}, "ground_state": {"method": "r²SCAN", "program": "dft", "energy_above_hull_meV_per_atom": 0, "band_gap_eV": 1.54, "magnetic_order": "none"}, "notes_on_the_results": {"notes": ["The gap with spin–orbit coupling is HSE06's, less the 0.03 eV that the coupling takes from the gap in r²SCAN on this structure."]}, "run_times": {"this_property": ["HSE06 single point with band energies (4 atoms, 108 k-points, bands at 3 k-points): 7 s on 16 vCPUs (AMD EPYC).", "r²SCAN+SOC single point with band energies (4 atoms, 108 k-points, with a search for the band edges over many further k-points): 14 s on 4 vCPUs (Intel Xeon).", "Together these used 2.8 vCPU-minutes.", "Of these, the runs added for a study of the band edges with spin–orbit coupling (methods run: r²SCAN+SOC) used 56 vCPU-seconds.", "A calculation may also rest on runs that weren't added for it."]}}